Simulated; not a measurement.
{"step": "SiH3CH3* → SiH2CH3* + H*", "covered_by": "Cl*, 11 in the cell, or 9.9 a nm²", "face": "CoSi₂(111)", "about": "Part of a network of reactions for the thermal atomic layer deposition of CoSi2 on itself. The slab was cut from the crystal at rev-vdW-DF2's lattice (a = 5.349 Å), and is 10.7 Å thick, with its lowest 50% of atoms held and Si outermost. In rev-vdW-DF2 it had the lowest surface energy of 18 endings of 9 low-index faces that aren't polar, each in its smallest cell, at chemical potentials midway between those of the film's equilibria with its two neighbouring solids. In rev-vdW-DF2's tests of this slab with Cl, CO and an adatom, a finer k-mesh than the energies' moved an energy of adsorption by up to 0.02 eV (1.6%), a wider cell (where the site was the same) by 0.01 eV (1.2%), and more held layers by 0.09 eV (7.5%), where the percentages are of those energies' mean size.", "method": "Plane-wave PAW DFT in our DFT code. rev-vdW-DF2 made the structures and vibrations, from starts that learned potentials proposed, and r²SCAN+rVV10, optB88-vdW and RPBE are single points on those structures. optB88-vdW is close kin to rev-vdW-DF2, so their agreement shows little. RPBE has no dispersion, so it binds large fragments too weakly, to the slab and to each other. A star marks what is adsorbed. Energies are electronic, with no zero-point energy unless they say so. PET-MAD ran with D3 dispersion. The slab is Co36Si72, with its lowest 54 atoms held, in a cell of 1.12 nm² by 30 Å, with a dipole correction. Its k-mesh is 2×2 shifted for structures and 3×3 shifted for energies, which are extrapolated from a Gaussian smearing of 0.2 eV. Each energy had a search for lower electronic states. rev-vdW-DF2's also tested for a magnet, and the other methods have spin only where it found one. In a bond or a structure the slab's atoms are marked (s) and the layer's (l), and z is from the slab's highest atom under the layer alone. Atoms count as bonded within 1.22 times the sum of their covalent radii plus 0.1 Å, and hollows of different stacking aren't told apart. Wavenumbers are with the slab held still, so by the reduced mass the stretch of a bond to one of its atoms is too low, by up to about half where that atom is much the lighter. The layer is held still too, so the stretch of a heavy atom's bond to one of its light atoms can be several times too low. The layer's copies are spectators, and whatever the equation names is added to them. Every structure has that same count, which stay whole on the slab but are arranged anew, and its energy is taken against the layer alone, as its own search arranged it, which needn't be the lowest way. What is added can squeeze the spectators into the rest of a small cell, which can cost more than on a wide face at this coverage. Only a metal atom that is added, bare or in a complex, may bond to spectators, and not if one of its ligands is their like. Any other bond to one counts as another species, and so as another step. Whether such a layer would form, or last at a process's temperature, isn't tested here. Each reactant and product is at its lowest found, in a cell of its own with the whole layer. But SiH3CH3* was sought by landing the free molecule, so a lower form may lie behind a barrier. A path may pass through such a form, and the values still count from the given one.", "the_layer_alone_in_rev-vdW-DF2": {"copies_by_their_bonds": {"Cl to 1 Si": 9, "Cl to 1 Co and 1 Si": 2}, "it_rebuilds_the_face": "It moves atoms of the slab by up to about 1.5 Å."}, "search": "The learned potential PET-MAD began 18 scans and 40 guesses with the bonds half made, tried tops in 112 further arrangements of the spectators, and refined the lowest. DFT tried 2 of its lowest paths, and a lower one may exist. Moves between sites, of the spectators too, are taken to be faster than the step.", "known_errors": ["Against 15 barriers of small molecules on Ru, Rh, Ir and NiAl, derived from measurements (three are those of functionals that match molecular beams, one of them RPBE), the mean absolute error was 0.41 eV (46% of the mean size) in rev-vdW-DF2, 0.50 (55%) in r²SCAN+rVV10, 0.35 (39%) in optB88-vdW and 0.16 (18%) in RPBE. On average rev-vdW-DF2 put the 7 from the gas 0.56 eV (77%) too low, the 5 splittings on the surface 0.29 eV (31%) too low and the 3 recombinations 0.28 eV (22%) too high. In rev-vdW-DF2, 29 differences between them of over 0.2 eV (0.87 on average) were 58% off, and 86% had the right sign. So rev-vdW-DF2 missed our pass mark (0.2 eV and 25%, with differences under 50% off and 85% right in sign). RPBE met it. Trends between faces are barely tested. No measured case had a halogen, a precursor or a large ligand, or was on Mo or a silicide.", "That check is of clean faces. Among spectators only two values were checked, water's binding among O on Ru and CO's barrier to burning among O on Rh (with 0.44 of a layer, against the measured 0.5), and the mean absolute error was 0.18 eV (20% of the mean size) in rev-vdW-DF2, 0.33 (37%) in r²SCAN+rVV10, 0.18 (21%) in optB88-vdW and 0.27 (30%) in RPBE. These are too few for a pass.", "A lower arrangement may exist. A fragment that is no step's reactant has seldom had such a start.", "Of 161 random states and tops on covered faces, a search twice as long from another seed found one lower by over 0.1 eV for 29 (18%), by 1.12 eV at most, and only a higher one for 25. It found one for 1 of the 2 that had none.", "In 14 random cases with no spin in the narrower cells, VASP's r²SCAN+rVV10 gave the saddles' heights over their two ends within 0.008 eV of this program's on average (1.0% of their mean size), and 0.04 eV at worst."], "outcome": "The top is a saddle that was converged on DFT's forces, with a negative curvature along its mode. DFT relaxations from its two sides gave the structures before and after it. Those could stop at 0.05 eV/Å, so either may be a shelf and no true minimum.", "top_above_the_reactants_eV": {"covered": {"rev-vdW-DF2": 2.3, "r²SCAN+rVV10": 2.33, "optB88-vdW": 2.51, "RPBE": 3.36, "range": "1.06 eV, 40% of their mean size (0.21 eV without RPBE)"}, "clean": {"r²SCAN+rVV10": 0.24, "optB88-vdW": 0.5, "RPBE": 0.54}}, "top_above_the_free_molecule_eV": {"covered": {"rev-vdW-DF2": 2.07, "r²SCAN+rVV10": 2.09, "optB88-vdW": 2.19, "RPBE": 3.47, "range": "1.40 eV, 57% of their mean size (0.12 eV without RPBE)", "signs": "agree"}, "clean": {"r²SCAN+rVV10": -0.04, "optB88-vdW": 0.16, "RPBE": 0.68}}, "top_above_the_products_eV": {"covered": {"rev-vdW-DF2": 1.56, "r²SCAN+rVV10": 0.76, "optB88-vdW": 2.17, "RPBE": 1.93, "range": "1.41 eV, 88% of their mean size (1.41 eV without RPBE)"}, "clean": {"r²SCAN+rVV10": 1.47, "optB88-vdW": 1.29, "RPBE": 1.26}}, "reaction_energy_eV": {"covered": {"r²SCAN+rVV10": 1.57, "optB88-vdW": 0.34, "RPBE": 1.43, "signs": "agree"}, "clean": {"rev-vdW-DF2": -0.95, "r²SCAN+rVV10": -1.23, "optB88-vdW": -0.78, "RPBE": -0.72}}, "rise_of_the_top_from_the_clean_face_eV": {"r²SCAN+rVV10": 2.13, "optB88-vdW": 2.03, "RPBE": 2.8, "signs": "agree"}, "rates": {"about": "By transition-state theory, at kT/h over the highest in free energy of the top and the two sides, with no tunnelling, diffusion or count of equivalent paths. Where two fragments meet, a constant is per site, and is to be multiplied by both coverages. The adsorbate's atoms vibrate harmonically on a rigid slab, with imaginary modes and those under 50 cm⁻¹ raised to that, which understates the entropy of what is loosely bound. They leave out the layer's own vibrations and the entropy of its arrangements.", "°C": [200, 300, 400], "forward": {"rev-vdW-DF2_zero_point_change_to_the_top_eV": -0.05, "rev-vdW-DF2_prefactor_over_the_top_at_300_°C_per_s": "7.2e+10", "log10_rate_constant_per_s": {"rev-vdW-DF2": [-13.1, -8.9, -6.0], "r²SCAN+rVV10": [-13.3, -9.1, -6.2], "optB88-vdW": [-15.3, -10.8, -7.5], "RPBE": [-24.3, -18.2, -13.9], "range": [11.2, 9.3, 7.9], "range_without_RPBE": [2.2, 1.9, 1.5]}}, "backward": {"rev-vdW-DF2_zero_point_change_to_the_top_eV": -0.09, "rev-vdW-DF2_prefactor_over_the_top_at_300_°C_per_s": "2.1e+13", "log10_rate_constant_per_s": {"rev-vdW-DF2": [-2.4, 0.4, 2.3], "r²SCAN+rVV10": [6.1, 7.4, 8.4], "optB88-vdW": [-8.9, -5.0, -2.2], "RPBE": [-6.4, -2.9, -0.4], "range": [15.0, 12.4, 10.6], "range_without_RPBE": [15.0, 12.4, 10.6]}}, "from_the_gas": {"about": "Of an ideal gas that is trapped at every collision, and then either leaves or takes this step, on 15 sites a nm². It assumes a free way to where the path begins, which may be a ready hole in the layer, so the real chance may be orders of magnitude lower.", "collisions_per_site_and_s_at_10_Pa": [12000.0, 11000.0, 10000.0], "log10_chance_per_collision_if_the_way_in_is_free": {"rev-vdW-DF2": [-25.8, -21.9, -19.1], "r²SCAN+rVV10": [-26.0, -22.0, -19.2], "optB88-vdW": [-27.0, -22.9, -19.9], "RPBE": [-40.7, -34.2, -29.5], "range": [14.9, 12.3, 10.4], "range_without_RPBE": [1.2, 1.0, 0.8]}}}, "in_rev-vdW-DF2": {"apart": {"SiH3CH3*": "it lies clear of the slab", "SiH2CH3*": "Si to 1 Si", "H*": "H to 1 Co and 1 Si"}, "along_the_path": {"before": {"eV_against_the_top_on_the_structures_mesh": -0.81, "parting_Si5–H6_Å": 1.55, "bonded": "no bond to the slab"}, "top": {"eV_against_the_top_on_the_structures_mesh": 0.0, "parting_Si5–H6_Å": 1.96, "bonded": "Si to 1 Si; H to 1 Si"}, "after": {"eV_against_the_top_on_the_structures_mesh": -0.84, "parting_Si5–H6_Å": 3.02, "bonded": "Si to 1 Si; H to 1 Co and 1 Si"}}, "at_the_top": {"bonds_to_the_slab_Å": {"Si5–Si(s)": [2.82], "H6–Si(s)": [1.65]}, "own_bonds_Å": {"C1–H2": 1.09, "C1–H3": 1.1, "C1–H4": 1.1, "C1–Si5": 1.87, "Si5–H7": 1.49, "Si5–H8": 1.49}, "bader_charge_e": -0.12, "bader_charges_e": {"C1": -0.73, "H2": 0.04, "H3": 0.05, "H4": 0.03, "Si5": 2.26, "H6": -0.51, "H7": -0.62, "H8": -0.63}, "work_function_eV": {"the_layer_alone": 5.8, "with_it": 4.98}, "wavenumbers_cm-1": "989i 92 111 153 161 184 198 416 607 615 675 728 809 879 900 1225 1390 1411 1504 2142 2179 2930 3031 3076", "to_the_nearest_spectators_Å": ["H8–Cl(l) 2.85", "Si5–Cl(l) 3.14", "C1–Cl(l) 3.18"], "structure_Å": "C1 0.00 0.00 3.46; H2 0.15 -1.08 3.34; H3 -1.07 0.24 3.42; H4 0.38 0.29 4.46; Si5 1.01 1.04 2.29; H6 0.18 1.51 0.57; H7 2.46 0.67 2.37; H8 0.80 2.48 2.63; Si(s) 1.28 0.94 -0.52; Cl(l) 0.55 4.90 1.16; Cl(l) 3.11 2.96 0.93; Cl(l) -1.54 -1.27 0.98"}}, "notes": ["The two faces' tops are bound in unlike ways, so their difference includes a change of path.", "In RPBE the reactant lies above the free molecule at this structure, so barriers and rates from that state mean little there."], "doubts": ["Some of these results are doubtful; see the notes after them."], "notes_on_the_results": {"doubts": ["SiH3CH3*, with the layer, moves an atom of the slab by about 1.47 Å, so it doesn't simply lie on the face as that was cut.", "SiH2CH3*, with the layer, moves an atom of the slab by about 1.23 Å, so it doesn't simply lie on the face as that was cut.", "In rev-vdW-DF2 2 of 4 starts of SiH2CH3* didn't stay as they were. The lowest of those moved an atom of the surface by 2.3 Å, 0.90 eV below the given state, which may be short-lived.", "H*, with the layer, moves an atom of the slab by about 1.44 Å, so it doesn't simply lie on the face as that was cut.", "The top, with the layer, moves an atom of the slab by about 1.11 Å, so it doesn't simply lie on the face as that was cut."]}, "run_times": ["a search for a fragment's layers with the learned potential PET-MAD (126 atoms): 2,509 s on 16 vCPUs (AMD EPYC).", "anneals by molecular dynamics, and relaxations with a learned potential, and not DFT (119 atoms): 93 s on one shared H100.", "relaxations with a learned potential, and not DFT (119 atoms): 2 s on one shared H100.", "rev-vdW-DF2 relaxation of a slab in our DFT code, 5 runs (119 atoms): 89 to 124 s each on 16 vCPUs (AMD EPYC).", "rev-vdW-DF2 single point on a slab in our DFT code, with a search for lower electronic states, 4 runs (119 to 127 atoms): 31 to 1,109 s each on 16 vCPUs (AMD EPYC, Intel Xeon).", "a search for a fragment's poses with the learned potential PET-MAD (116 atoms): 363 s on 16 vCPUs (AMD EPYC).", "a search for a step's saddles with the learned potential PET-MAD, 2 runs (116 to 127 atoms): 2,111 to 3,628 s each on 16 vCPUs (AMD EPYC).", "a search for a fragment's poses among spectators with the learned potential PET-MAD (127 atoms): 1,157 s on 16 vCPUs (Intel Xeon).", "rev-vdW-DF2 search for a saddle and its ends in our DFT code, with the learned potential PET-MAD choosing the steps (127 atoms): 731 s on 16 vCPUs (AMD EPYC).", "r²SCAN+rVV10 single point on a slab in our DFT code, with a search for lower electronic states, 2 runs (119 to 127 atoms): 434 to 450 s each on 16 vCPUs (Intel Xeon).", "optB88-vdW single point on a slab in our DFT code, with a search for lower electronic states, 2 runs (119 to 127 atoms): 122 to 130 s each on 16 vCPUs (AMD EPYC, Intel Xeon).", "RPBE single point on a slab in our DFT code, with a search for lower electronic states, 2 runs (119 to 127 atoms): 49 to 130 s each on 16 vCPUs (AMD EPYC, Intel Xeon).", "rev-vdW-DF2 force constants of an adsorbate by finite differences in our DFT code, 2 runs (127 atoms): 554 to 1,371 s each on 16 vCPUs (Intel Xeon)."]}